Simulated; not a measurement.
{"formula": "Rb3NaCr2Br9", "space_group": "P-3m1", "property": "band gap", "method": {"name": "HSE06, without phonons or spin–orbit coupling", "program": "dft", "known_error": "In our tests on 44 magnetic insulators of 3d metals, HSE06 missed the measured gap, mostly an edge of absorption, by 0.7 eV on average, and was usually too wide."}, "notes": ["HSE06 can hold up moments and open a false gap in a compound that is really a metal, as many with one d electron or a mixed valence are.", "The remaining notes are on the crystal's structure and ground state.", "r²SCAN+U+rVV10 can choose the wrong magnetic order, or give one to a crystal that really has none."], "caution": "The crystal's structure or ground state is in some doubt; see the notes after the results.", "values": {"band_gap_eV": 0.41, "gap_type": "direct", "valence_top_at": "L", "conduction_bottom_at": "L", "least_direct_gap_eV": 0.41, "sizes_of_the_largest_moments_within_atomic_spheres_μB": {"Cr": 3.26}}, "structure": {"cell": {"a": 7.477, "c": 9.236}, "sites": [["Rb", "1a", 0, 0, 0], ["Rb", "2d", "1/3", "2/3", 0.3405], ["Na", "1b", 0, 0, 0.5], ["Cr", "2d", "1/3", "2/3", 0.8357], ["Br", "3e", 0.5, 0, 0], ["Br", "6i", 0.1729, 0.8271, 0.6817]], "relaxed_in": "r²SCAN+U+rVV10 (U = 1 eV on Cr)", "starting_structure": "a calculated one from the Alexandria database"}, "ground_state": {"method": "r²SCAN+U+rVV10", "program": "dft", "energy_above_hull_meV_per_atom": 36, "band_gap_eV": 0.2, "magnetic_order": "ferromagnetic", "kind_of_order_is_decided_in_this_method": false}, "notes_on_the_results": {"notes": ["Both edges belong to the majority spin.", "The remaining notes are on the crystal's structure and ground state.", "The magnetic order is undecided, since an order that lay near or below parallel spins in rougher runs has no final run on this structure.", "A distortion to a lower symmetry strains the crystal by up to 1.0% and shifts atoms by up to 0.04 Å, which is averaged out in the structure that is given."]}, "run_times": {"this_property": ["HSE06 single point with band energies, 3 runs (15 atoms, 18 k-points, spin-polarised): from 70 s (bands at 7 k-points) to 2.7 min (bands at 11 k-points) on 16 vCPUs (Intel Xeon), summing to 5.3 min.", "PBEsol+U single point, 2 runs (15 atoms, 8 k-points, spin-polarised): 14 to 15 s each on 4 vCPUs (Intel Xeon).", "PBEsol+U search for the lowest filling of the orbitals (15 atoms, 8 k-points, spin-polarised, light settings): 56 s on 4 vCPUs (Intel Xeon).", "Together these used 90 vCPU-minutes."]}}